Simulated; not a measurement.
{"formula": "Zr3CuS", "space_group": "Cmcm", "property": "Bader charges", "method": {"name": "r²SCAN, with Bader's analysis of the density", "program": "our DFT code", "known_error": "In our tests on over 100 crystals, our DFT code's and VASP's mean charges of an element differed by 0.01 e in the median, and by about 0.3 e at most, in perchlorates, where our DFT code's match a calculation with all the electrons."}, "notes": ["Sites are numbered by element in the order of the structure's list, and are given only where an element's atoms differ by 0.05 e or more.", "A Bader charge is not an oxidation state: in a salt it's usually smaller, and in an alloy it also counts how the atoms share the space.", "Our own script averages the atoms' charges, and gives any maximum of the density on a bond between two like atoms of a non-metal or metalloid to those atoms.", "Electrons between the atoms, as in an electride, count as an atom's unless the density has a maximum there."], "structure": {"cell": {"a": 3.59, "b": 11.437, "c": 9.356}, "sites": [["Zr", "4c", 0, 0.0739, 0.25], ["Zr", "8f", 0, 0.3554, 0.0683], ["Cu", "4c", 0, 0.7498, 0.25], ["S", "4a", 0, 0, 0]], "relaxed_in": "r²SCAN", "starting_structure": "a calculated one from the Open Quantum Materials Database"}, "values": {"mean_charges_e": {"Zr": 1.21, "Cu": -1.8, "S": -1.84}, "charges_of_unlike_sites_e": {"Zr1": 1.27, "Zr2": 1.18}, "mean_basin_volumes_Å3": {"Zr": 17.4, "Cu": 23.1, "S": 20.9}}, "ground_state": {"method": "r²SCAN", "program": "our DFT code", "energy_above_hull_meV_per_atom": 18, "magnetic_order": "none"}, "run_times": {"this_property": ["Our DFT code, r²SCAN single point with Bader charges (10 atoms, 450 k-points): 38 s on 4 vCPUs (AMD EPYC)."]}}